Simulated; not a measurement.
{"formula": "RbYbI3", "space_group": "Pnma", "property": "large polarons", "method": {"name": "r²SCAN+rVV10, by Fröhlich's model and Feynman's solution of it, from the band masses, the Born charges and the vibrations at Γ, with the response to a field in r²SCAN", "program": "dft", "known_error": "In our tests on six simple semiconductors and halides, the electrons' coupling lay within 20% of the value that follows from measurements in five (listed by Devreese, arXiv:cond-mat/0004497) and was half of it in CuCl (whose measured phonon we took from memory), and holes, edges of d or f bands and compounds of Pb, Bi or Po weren't tested."}, "notes": ["Spin–orbit coupling is left out. Where an edge is made of the levels of I, other than s levels, it can change that carrier's mass severalfold, and the other values change with the mass.", "Masses are in electron masses, at the polar phonons' energy from each band edge, and α is the Fröhlich coupling. The model leaves out short-range forces, which can trap a carrier whatever its α.", "The remaining notes are on the crystal's structure and ground state.", "r²SCAN binds trivalent Yb too weakly, by about 0.6 eV for each Yb atom beyond its usual error, and divalent YbCl₂ by 0.4, in our tests against measurement.", "r²SCAN puts ytterbium's filled 4f states too high, so the real gap may be much wider than r²SCAN's.", "The ground state's band edges weren't searched for again with spin–orbit coupling, so its gap with that may be too wide. The ground state's two gaps alone don't show whether spin–orbit coupling has inverted the bands.", "With spin–orbit coupling a gap in r²SCAN+rVV10 is usually too narrow, unless the bands are inverted, so it needn't be nearer the real one than the gap without."], "caution": "Some of these results are doubtful; see the notes after them.", "structure": {"cell": {"a": 10.351, "b": 4.579, "c": 16.996}, "sites": [["Rb", "4c", 0.0688, 0.25, 0.1756], ["Yb", "4c", 0.3359, 0.25, 0.9441], ["I", "4c", 0.2075, 0.25, 0.7837], ["I", "4c", 0.3369, 0.25, 0.5095], ["I", "4c", 0.4748, 0.25, 0.1078]], "relaxed_in": "r²SCAN+rVV10", "starting_structure": "a calculated one from the Materials Project"}, "values": {"electron_frohlich_coupling": null, "electron_polaron_binding_meV": null, "electron_polaron_mass_m_e": null, "hole_frohlich_coupling": null, "hole_polaron_binding_meV": null, "hole_polaron_mass_m_e": null, "mean_longitudinal_polar_phonon_meV": null}, "ground_state": {"method": "r²SCAN+rVV10", "program": "dft", "energy_above_hull_meV_per_atom": 0, "magnetic_order": "none"}, "notes_on_the_results": {"notes": ["A polar vibration is so soft that the coupling depends on small errors in the forces. The lowest polar one lies at 20 cm⁻¹, and its kinetic energy is 62% I and 36% Yb. Adding (2.5 meV)² to the square of each vibration's energy changes the coupling by more than our limit of 8%.", "ε∞ is 3.84 and ε₀ is 6.63, and 1/ε∞ − 1/ε₀, as a mean over directions, is 0.109. The longitudinal polar modes that screen most lie between 9 and 16 meV. Of all this, only ε∞ counts as a value.", "Electrons, at Γ: the conductivity mass is 0.61, and α uses ⟨√m⟩² = 0.68. Summed over the polar modes, α is 3.06, and with a mean phonon of 12 meV the length √(ħ/2mω) is 21.2 Å. The polaron is bound by 39.7 meV, and its mass is 1.6. With the band's anisotropy, the coupling is taken to add to the polaron's mass as α = 3.99 would in a round band. By direction and band, the masses run from about 0.28 to 2.1 or more, so one mass stands for them only roughly. None of these numbers for the electrons counts as a value, since they rest on that soft vibration.", "Holes, at Γ: their bands are flat in some direction, so they have no mass, and the model doesn't apply.", "A semilocal functional puts the filled 4f levels of Yb too high, which tends to make the screening too strong. A hole in those levels may really stay on one atom, which the model leaves out.", "With so narrow a calculated gap, ε∞ and a light band's mass can be far off, and the polarons' values with them."]}, "run_times": {"this_property": ["r²SCAN+rVV10 finite-difference Γ-point phonons with their ground state (20 atoms, 36 k-points): 60 min on 16 vCPUs (Intel Xeon).", "r²SCAN DFPT permittivity and Born charges with their ground state (20 atoms, 36 k-points, 192-point k-mesh for the field's response in a reduced basis): 25 min on 16 vCPUs (Intel Xeon).", "r²SCAN+rVV10 single point with band energies, 4 runs (20 atoms, 36 k-points): from 21 s (bands at 15 k-points) to 41 s (bands at 56 k-points) on 16 vCPUs (Intel Xeon), summing to 1.9 min.", "Together these used 23 vCPU-hours."]}}